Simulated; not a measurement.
{"defect": "a dangling bond on Ge, backed by two Si and one Ge", "passivant": "P in place of the Ge", "place": "0.5 Å into the Si₀.₅Ge₀.₅ from interface 2, relaxed Si₀.₅Ge₀.₅(001) under SiO₂", "stack": "SiO₂ on relaxed Si₀.₅Ge₀.₅(001)", "series": ["one dangling bond's passivants (at H109, a dangling bond on Ge, backed by two Si and one Ge) in a stack of SiO₂ on relaxed Si₀.₅Ge₀.₅(001), by the passivant", "P in place of the Ge on the dangling bonds in a stack of SiO₂ on relaxed Si₀.₅Ge₀.₅(001)", "P in place of the X (X is the site's own atom), at the dangling bond that H109 leaves in a stack of SiO₂ on relaxed Si₀.₇₅Ge₀.₂₅(001), and in stacks of the same bonding, by the channel's share of Ge"], "model": "The clean cell has 212 atoms and is 11.1 × 11.1 Å in the plane. It repeats 18 Å of Si₀.₅Ge₀.₅ and 12 Å of amorphous SiO₂, with no vacuum. In the plane the Si₀.₅Ge₀.₅ has r²SCAN's lattice constant (a = 5.550 Å). The alloy is ordered, but its atoms that bond to the film's anions are all Si, and those that bear H are Ge. Its band edges are those of a 16-atom cell, which in r²SCAN lay within 0.06 eV (about 10% of the gap) of the mean of six random 64-atom ones. The film is one small, fully bonded network of about 2.2 g/cm³, which stands in for the glass. The channel's atoms with one, two and three bonds to O number 5, 2 and 1 at interface 1, and 4, 3 and 2 at interface 2. The cell is one of 48 networks that were annealed by switching bonds under a model of springs, with four H atoms on chosen sorts of site. The learned potential PET-MAD relaxed the lowest, and r²SCAN chose among eight for a low energy, a clean gap, a small field in the channel and a usual density. The cell was aged until 47 anneals and pushes with PET-MAD proposed nothing that r²SCAN put 0.01 eV lower. r²SCAN then relaxed its atoms and its period. A real interface has many local structures, and this is only one.", "method": "Plane-wave PAW DFT in our DFT code, with waves that fade out about a cutoff of 510 eV and end at 561, the one k-point (¼, ¼, ¼) and 0.01 eV of Gaussian smearing. The meta-GGA r²SCAN and the screened hybrid HSE06 each relaxed all the atoms, at a fixed lattice. The learned potential PET-MAD, which knows no charge, relaxed 10 starts of the bare defect and 15 with the passivant, and proposed their forms. Rough neutral single points, and then the relaxed states' orbitals, suggested which charges could be stable with the Fermi level between about -1.6 and 2.5 eV on HSE06's scale below. No charge past ±4 was tried, nor past ±2 in a cell that differs from the clean one only by an O atom or an added H. r²SCAN relaxed the likeliest forms, and any that were built by rule, with the charge +1, 0 or −1 when bare and +2, 0, −1 or −2 with the passivant. HSE06 relaxed the lowest of them, and further starts. Each charge's lowest state was then solved again with a free spin and a search for lower electronic states. A charge counts only if it stays at the defect, and its periodic images are removed by this study's own solution of Komsa and Pasquarello's model for layered dielectrics. The single points are only of the charges that HSE06 holds. So small a cell can't show a shallow level. A layer's band edges are calculated apart, in the same functional on a k-mesh, and lined up by the potential at its inner atoms. They are the bulk material's, and lack a thin layer's confinement, though a monolayer's are those of the lone sheet. A crystal's have r²SCAN's shift from spin–orbit coupling, which nothing else has, and a glass's lie in the tails of its bands. No energy has vibrations or temperature.", "known_errors": "Against 10 measured activation energies of H₂'s reaction with dangling bonds and of the H's loss, with zero-point terms, HSE06 was 0.35 eV off on average (16% of their size). That missed our marks, but beat predicting no change between like cases. The others' mean misses were: HISS 0.36 eV (17%), r²SCAN 0.39 eV (18%). At the Si and Ge of a channel, its barriers counted from H₂ in the gas were on average 0.33 eV too low (21%), and its energies to free an H atom 0.48 eV too high (18%). Some of the measured barriers count from H₂ dissolved in the oxide, which could move that first error by 0.1 eV (6%) either way. Those are all in Si, SiGe, SiC or SiO₂, and no other material's, passivant's or step's energy was checked. r²SCAN's anharmonic X–H stretches were on average 2.6% from 12 measured ones, some of them on free surfaces. That failed our check, as it did no better between like cases than predicting no change. Against 10 measured levels of dangling bonds at Si and SiC under SiO₂, HSE06 was 0.58 eV off on average (28% of the gap). That failed our check, as it did no better between like cases than predicting no change. On Si its +1/0 levels were on average 0.31 eV too low (28%), and its 0/−1 levels 0.13 eV too high (12%). On SiC those of a C adatom over a second-layer C, which may not be the measured centre, were 2.01 eV too high (62%). Against 46 measured levels of main-group defects in bulk crystals, placed in the middle of such stacks' channels, HSE06 gave a value for 43, and was 0.13 eV off on average (7% of the gap). That missed our marks, but beat predicting no change between like cases. Against 24 measured levels of transition metals placed likewise, HSE06 was 0.18 eV off on average (13% of the gap). That passed our check. Against 9 measured levels in insulators, which are less surely assigned, HSE06 gave a value for 7, and was 0.54 eV off on average (8% of the insulator's calculated gap), mostly too low. That missed our marks, but beat predicting no change between like cases. Against 36 measured valence offsets at insulators, HSE06 was 0.73 eV off on average (36% of their size), mostly too low. That missed our marks, but beat predicting no change between like cases. HSE06's isotropic hyperfine couplings were a median of 22% from 9 measured ones. That missed our marks, but beat predicting no change between like cases. This stack's HSE06 barrier for electrons from Si₀.₅Ge₀.₅ into amorphous SiO₂, as a mean over its interfaces, is 0.82 eV (27%) under one laboratory's measurement. A 4×4 k-mesh moved r²SCAN's formation energies of seven defects by up to 0.03 eV (about 1%) in a stack on Si that is 12 Å wide, and a Si vacancy's by 0.18 eV (about 5%) in one of 11 Å. The search for forms had one round unless the method says two, and it can miss a lower one, above all in a glass. After one round, a harder search put some charge over 0.1 eV lower in r²SCAN in 18 of 70 random defects, by 0.55 eV on average (19% of those formation energies) and up to 1.3. After two, a third round did so in 8 of 50 others, by 0.47 eV on average (23% of those formation energies) and up to 1.0. A state with fewer than two unpaired electrons had our DFT code's light search for lower electronic states, and its standard one lowered none of 180 such states. In 139 defects, VASP's r²SCAN levels on the same structures differed by 0.02 eV on average (0.8% of the first layer's HSE06 gap). In 73 cases drawn at random, a wider search from another seed found a passivated form over 0.1 eV lower in r²SCAN for 21, by up to 3.44 eV (74% of its binding energy). In 69 cases, VASP's r²SCAN binding energy on the same structures differed by 0.03 eV on average (0.5%).", "notes": ["Bare: At a level outside the gap of Si₀.₅Ge₀.₅, one of the two charges would in time give its carrier to those bands. It stays at the defect here, since this thin cell's gap is wider or its own atoms hold it.", "With the passivant: Other charges were tried only in r²SCAN, which gave none that HSE06 took up. This cell can't show a shallow level."], "conventions": "Edges, levels and orbitals count from each functional's own valence edge of Si₀.₅Ge₀.₅, where that layer comes nearest to the bare defect. A built-in field makes that edge vary with depth, which moves any energy that changes the charge. A binding energy is what it takes to remove the passivant, and a reaction energy is negative where passivation gives energy off. A solid element has its r²SCAN structure, a dense k-mesh, and no spin unless it's Cr, Mn, Fe, Co or Ni. An energy at an edge or at mid-gap has the Fermi level there in Si₀.₅Ge₀.₅, and each defect in its lowest held charge. Atoms keep their numbers in the clean stack, added ones follow those, and z runs across the layers. Each near atom is at its periodic image nearest the defect, so a bond may cross the cell's edge. An IAO charge is an atom's charge in our DFT code's intrinsic atomic orbitals.", "band_edges_eV": {"HSE06": {"Si₀.₅Ge₀.₅": {"valence": 0.0, "conduction": 0.93}, "amorphous SiO₂": {"valence": -4.26, "conduction": 3.21}}, "HISS": {"Si₀.₅Ge₀.₅": {"valence": 0.0, "conduction": 1.18}, "amorphous SiO₂": {"valence": -4.79, "conduction": 3.75}}, "TASK": {"Si₀.₅Ge₀.₅": {"valence": 0.0, "conduction": 0.9}, "amorphous SiO₂": {"valence": -4.02, "conduction": 4.48}}, "r²SCAN": {"Si₀.₅Ge₀.₅": {"valence": 0.0, "conduction": 0.6}, "amorphous SiO₂": {"valence": -3.64, "conduction": 2.73}}, "G₀W₀ from HSE06, in the bulk crystal, on HSE06's scale, with no like correction to the defect's levels": {"known_error": "G₀W₀'s edges aren't shown to be better than the hybrids'. It has no vertex terms or vibrations, its gap of Si is 1.41 eV, or 26% over the 1.12 measured at room temperature, and a start from r²SCAN made seven crystals' gaps 6 to 15% narrower.", "Si₀.₅Ge₀.₅": {"valence": -0.55, "conduction": 0.62}}}, "reaction_energy_at_mid-gap_eV": {"exchanging atoms with black P and Ge": {"HSE06": -1.1, "HISS": -1.29, "r²SCAN": -0.99}}, "effect on the gap of Si₀.₅Ge₀.₅": {"bare, it has a deep level in the gap; with the passivant, it is neutral across the gap": ["HSE06", "HISS"], "bare, it has the charge −1 across the gap, as a fixed charge or an ionised acceptor; with the passivant, it is neutral across the gap": ["r²SCAN"]}, "lowest_held_charges_as_the_Fermi_level_rises_through_that_gap": {"bare": {"HSE06": ["0", "−1"], "HISS": ["0", "−1"], "TASK": ["−1"], "r²SCAN": ["−1"]}, "passivated": {"HSE06": ["0"], "HISS": ["0"], "r²SCAN": ["0"]}}, "charge_transition_levels_eV": {"bare": {"+1/0": {"HSE06": -0.48, "HISS": -0.38, "TASK": -0.88, "r²SCAN": -0.71}, "0/−1": {"HSE06": 0.14, "HISS": 0.44, "TASK": -0.04, "r²SCAN": -0.09}}, "passivated": "No deep level was found."}, "agreement_of_the_functionals": {"all_give_the_reaction_with_the_elements_one_sign": true, "all_give_one_effect_on_the_gap": false}, "bare_at_mid-gap_in_HSE06": [{"charge": "−1", "net_spin_moment_mu_B": 0, "atoms": [{"atom": "Ge3", "bonds_angstrom": {"Si108": 2.394, "Si12": 2.464, "Ge11": 2.534}, "bond_angles_degrees": [86.6, 97.1, 101.0], "iao_charge": -0.3, "iao_charge_in_the_clean_stack": -0.03}], "largest_move_of_a_host_atom_angstrom": {"within 5 Å": 0.45, "beyond": 0.14}, "localised_orbitals": [{"eV": -0.3, "spin": "both", "filling": 1.0, "share_on_the_near_atoms": 0.6, "largest_shares": {"Ge3": 0.34, "Si12": 0.08}}], "included_correction_for_periodic_images_eV": 0.05}], "passivated_in_HSE06": [{"charge": "0", "net_spin_moment_mu_B": 0, "atoms": [{"atom": "P213", "bonds_angstrom": {"Si108": 2.237, "Si12": 2.312, "Ge11": 2.411}, "bond_angles_degrees": [92.6, 105.4, 107.3], "iao_charge": -0.26}], "new_bonds_angstrom": {"Ge11–P213": 2.41, "Si12–P213": 2.31, "Si108–P213": 2.24}, "largest_move_of_a_host_atom_angstrom": {"within 5 Å": 0.35, "beyond": 0.49}, "included_correction_for_periodic_images_eV": 0.0, "near_atoms_angstrom": {"P213": [0.0, 0.0, 0.0], "Si108": [-1.57, -1.01, -1.23], "Si12": [0.97, -1.61, 1.34], "Ge11": [-1.64, 1.09, 1.39], "O163": [-2.33, -1.99, -0.22], "O172": [-2.65, 0.06, -1.79], "O200": [-1.22, 2.14, -2.26], "O211": [-1.18, -1.91, -2.54], "Ge20": [2.41, -0.24, 2.72], "Si19": [-0.25, 2.46, 2.79], "Si2": [2.88, -2.59, 0.22], "Si136": [-2.75, 1.6, -2.22], "O110": [1.75, 3.56, -0.05], "O111": [3.58, 1.78, -0.07], "Si8": [-2.94, 2.86, 0.31], "Si17": [-0.35, -3.03, 2.81], "O168": [2.62, -3.05, -1.35]}}], "charges_tried_and_not_held_with_the_passivant": {"r²SCAN": {"+2": "a hole lay in the stack's own filled states, wholly or in part", "−1": "an electron lay in the stack's own empty states, wholly or in part", "−2": "an electron lay in the stack's own empty states, wholly or in part"}}, "run_times": ["r²SCAN relaxation in our DFT code, 6 runs (211 to 212 atoms): 49 to 335 s each on 16 vCPUs (AMD EPYC, Intel Xeon).", "search of the defect's forms with the learned potential PET-MAD, 2 runs (211 atoms): 147 to 246 s each on 16 vCPUs (AMD EPYC, Intel Xeon).", "r²SCAN single point with a search for lower states in our DFT code, 4 runs (211 to 212 atoms): 129 to 310 s each on 16 vCPUs (AMD EPYC, Intel Xeon).", "r²SCAN rough single points on the proposed forms in our DFT code, 3 runs (211 atoms): 36 to 122 s each on 16 vCPUs (AMD EPYC, AMD EPYC 9755, Intel Xeon 6975P-C).", "HSE06 relaxation in our DFT code, 4 runs (211 to 212 atoms): 303 to 751 s each on 16 vCPUs (AMD EPYC, Intel Xeon).", "HSE06 single point with a search for lower states in our DFT code, 2 runs (211 to 212 atoms): 36 s each on one H100.", "HSE06 single point with a search for lower states in our DFT code, 3 runs (211 atoms): 487 to 883 s each on 32 vCPUs (AMD EPYC, Intel Xeon).", "HISS single point with a search for lower states in our DFT code, 3 runs (211 atoms): 709 to 1,340 s each on 32 vCPUs (Intel Xeon).", "HISS single point with a search for lower states in our DFT code (212 atoms): 56 s on one H200.", "TASK single point with a search for lower states in our DFT code, 4 runs (211 to 212 atoms): 108 to 173 s each on 16 vCPUs (AMD EPYC).", "r²SCAN relaxation in our DFT code, 8 runs (211 to 212 atoms): 14 to 25 s each on one H100.", "r²SCAN single point with a search for lower states in our DFT code (211 atoms): 12 s on one H100.", "HSE06 relaxation in our DFT code (211 atoms): 16 s on one H100.", "HISS single point with a search for lower states in our DFT code (211 atoms): 48 s on one H100."]}